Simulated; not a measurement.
{"formula": "LaRuZn4", "space_group": "Pmma", "property": "optical response and colour of a metal", "method": {"name": "r²SCAN", "program": "dft", "known_error": "In our tests on 21 metals, its reflectance near 633 nm missed the measured one by 4 percentage points in the median, but by 19 to 28 in copper, TiN and AuAl₂, and in an earlier test by 38 in VN."}, "notes": ["The spectrum is that of independent particles, without local fields or spin–orbit coupling. The free electrons' damping isn't calculated, but taken as 0.1 eV. The transitions between bands are smeared by 0.1 eV, and their lifetimes, which would smooth peaks and dips, are left out.", "A reflectance is a flat surface's at normal incidence, and the colour is that of its mirror reflection in daylight. They and ε are means over polarisations. The film is free-standing and has that mean ε, and the sunlight is AM1.5G. The sphere is far smaller than the wavelength, and a value for a range is a mean over photon energy.", "r²SCAN misplaces the f levels of La, so the transitions from or to them are unreliable.", "The lowest plasmon is taken as the first energy at which ε₁ rises through zero with an ε₂ under 2, or under 5 if that zero is sharp. The strongest peak of energy loss can lie far higher. Over 8 eV ε₁ often grazes zero, so the plasmon can be many eV wide, and another zero could have counted. Its energy hasn't been tested against measurement."], "values": {"unscreened_plasma_energy_of_free_electrons_eV": 3.71, "least_unscreened_plasma_energy_over_polarisations_eV": 2.88, "polarisation_of_plasmon_and_onset": "along b", "lowest_plasmon_eV": 13.08, "interband_onset_eV": null, "reflectance_percent": {"450 nm": 48, "550 nm": 47, "633 nm": 53, "650 nm": 55}, "permittivity_at_633_nm": {"ε1": -3.0, "ε2": 14}, "interband_ε2": {"0.5 eV": 78, "0.75 eV": 59, "1 eV": 33, "1.25 eV": 27, "1.5 eV": 23, "2 eV": 14, "3 eV": 13, "5 eV": 7.5}, "plasmonic_quality_−ε1/ε2_at_633_nm": 0.21, "colour_CIELAB": {"L*": 75, "a*": 3, "b*": 1, "C*": 3}, "sunlight_absorbed_by_an_opaque_piece_percent": 41, "daylight_through_a_10_nm_film_percent": 31, "width_of_hyperbolic_range_eV": 0.0, "absorption_of_a_small_sphere_in_water_um2_per_um3": {"400 to 700 nm": 18, "700 to 1350 nm": 5.7}, "mean_interband_ε2_from_800_to_2500_nm": 41}, "structure": {"cell": {"a": 7.934, "b": 4.108, "c": 6.731}, "sites": [["La", "2e", 0.25, 0, 0.4077], ["Ru", "2e", 0.25, 0, 0.7748], ["Zn", "2a", 0, 0, 0], ["Zn", "2f", 0.25, 0.5, 0.034], ["Zn", "4j", 0.0479, 0.5, 0.7214]], "relaxed_in": "r²SCAN", "starting_structure": "a calculated one from the Alexandria database"}, "ground_state": {"method": "r²SCAN", "program": "dft", "energy_above_hull_meV_per_atom": 43, "magnetic_order": "none"}, "notes_on_the_results": {"notes": ["The free electrons' plasma energy is 3.71 eV (2.9 along a, 4.1 along b and 4.0 along c). The plasmon is given for light polarised along b, where the crystal conducts best. With the transitions between bands, the lowest plasmon lies at 13.08 eV, where that polarisation's ε₁ rises through zero and ε₂, with the free electrons' part, is 0.84.", "For light polarised along b, the ε₂ of the transitions between bands is already over 1 at 0.3 eV, the lowest energy that is looked at, so no onset is given. A clear window, in which it stays under 1 just above the plasmon, is looked for only where the plasmon lies under 5 eV.", "At 633 nm, by axis, ε is 0.76 + 14i along a, −3.5 + 14i along b and −6.4 + 15i along c. Depending on the polarisation, it reflects 47% along a, 53% along b and 59% along c, a contrast of 12 points.", "The absorption of a small sphere of it in water has no strong, clear peak between 0.5 and 5 eV, but rises to 69 μm² per μm³ by 5 eV. The sphere's plasmon needs ε₁ near −3.5 and a small ε₂.", "From 1.77 eV to 3.01 eV, ε₁ is negative for one polarisation and positive for another, and that is the widest of several such stretches. But to count as hyperbolic it has to be larger in size than ε₂ in both, and no such range is 0.05 eV wide. Within that stretch it comes nearest at 2.41 eV, where ε is 2.4 + 14i along a, −2.3 + 14i along b and 1.6 + 15i along c."]}, "run_times": {"this_property": ["r²SCAN single point with independent-particle optics (12 atoms, 280 k-points, 140-point k-mesh for the optics, 177 bands, k·p interpolation between the k-points): 2.4 min on 4 vCPUs (AMD EPYC)."]}}